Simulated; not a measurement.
{"formula": "Pd2AuBi", "space_group": "P4/mmm", "property": "relaxed structure and formation energy", "method": {"name": "r²SCAN", "program": "dft", "known_error": "On compounds other than oxides and halides in our tests, it missed measured formation enthalpies by 0.06 eV per atom and volumes by 1.6% on average. Its competing phases and elements may have used any of our builds. Put on one zero, their energies agreed within 0.13 meV per atom in nine of ten, but about one magnetic run in fifty ended in another state."}, "notes": ["A learned potential took the relaxation's first steps, and DFT finished it. No distortion of lower symmetry was looked for, except any that an order of spins or orbitals brings, so the crystal may be unstable against one.", "The values with spin–orbit coupling rest on a further run, with no atom moved. All the others leave it out. In our tests on four compounds of Pb, formation energies lay 0.12 eV per atom below measured enthalpies on average without the coupling, and 0.03 below with it.", "The hull is built from a list of measured and predicted phases of these elements, in the same method. Most of those were relaxed by a learned potential and then loosely by DFT, which in a few left the potential's cell as it was.", "In our tests the cohesive energies of 22 transition metals missed by 0.4 eV per atom on average, and a compound carries its elements' errors in proportion.", "Without spin–orbit coupling, which lowers free atoms of Tl, Pb, Bi and Po, the cohesive energy is too high.", "The states at the Fermi level are averaged over about 0.1 eV.", "The formation energy is relative to fcc Pd (ferromagnetic in r²SCAN, unlike the real metal; the moments lower that metal by about 10 meV per Pd atom), fcc Au and rhombohedral Bi."], "values": {"formation_energy_eV_per_atom": -0.159, "energy_above_hull_meV_per_atom": 55, "cohesive_energy_eV_per_atom": 3.64, "band_gap_eV": 0.0, "states_at_fermi_level_per_eV_per_atom": 0.32, "unenhanced_sommerfeld_coefficient_mJ_per_K2_per_mol_of_atoms": 0.76, "density_g_per_cm3": 13.95, "volume_Å3_per_atom": 18.42, "magnetic_order": "none", "formation_energy_with_spin_orbit_eV_per_atom": -0.105, "band_gap_with_spin_orbit_eV": 0.0, "states_at_fermi_level_with_spin_orbit_per_eV_per_atom": 0.33, "dimensions_of_bonding": 3, "is_polar": false, "nearest_neighbours_Å": {"Pd–Au": 2.86, "Pd–Bi": 2.93}, "neighbours": {"Pd": "4 Au at 2.86 Å, 2 Pd at 2.90 and 3.18 Å and 4 Bi at 2.93 Å", "Au": "8 Pd at 2.86 Å and 2 Bi at 3.04 Å", "Bi": "8 Pd at 2.93 Å and 2 Au at 3.04 Å"}, "shortest_distances_of_other_pairs_Å": {"Au–Au": 3.48, "Bi–Bi": 3.48}, "lowest_mixture_of_other_formulas": [{"formula": "Pd5Bi2", "space_group": "C2/m", "share_of_atoms": 0.365, "formation_energy_eV_per_atom": -0.256, "structure_is_from": "the Materials Project"}, {"formula": "Pd3Au8", "space_group": "C2/m", "share_of_atoms": 0.344, "formation_energy_eV_per_atom": -0.099, "structure_is_from": "Alexandria"}, {"formula": "PdBi", "space_group": "P6_3/mmc", "share_of_atoms": 0.292, "formation_energy_eV_per_atom": -0.298, "structure_is_from": "the Materials Project"}], "energy_above_that_mixture_meV_per_atom": 55}, "structure": {"cell": {"a": 3.481, "c": 6.082}, "sites": [["Pd", "2g", 0, 0, 0.2386], ["Au", "1c", 0.5, 0.5, 0], ["Bi", "1d", 0.5, 0.5, 0.5]], "relaxed_in": "r²SCAN", "before_relaxation": {"source": "a calculated one from the Alexandria database", "space_group": "P4/mmm", "cell": {"a": 3.529, "c": 6.082}, "sites": [["Pd", "2g", 0, 0, 0.2404], ["Au", "1c", 0.5, 0.5, 0], ["Bi", "1d", 0.5, 0.5, 0.5]]}}, "notes_on_the_results": {"notes": ["Another structure of this formula, one from the Materials Project in space group Fm-3m, lies 30 meV per atom below the crystal. That structure has a formation energy of −0.189 eV per atom and 18.2 Å³ per atom, and is listed with 4 atoms in its primitive cell. On its own mesh of k-points, that structure's gap is zero in r²SCAN.", "No lower state came from starting with parallel spins."]}, "run_times": {"relaxation_and_ground_state": ["The learned potential PET-MAD, first guess at the structure, which DFT may not use (4 atoms): 11 s on 4 vCPUs (Intel Xeon).", "r²SCAN single point, 4 runs (4 atoms): from 5 s (128 k-points, spin-polarised) to 9 s (392 k-points, spin-polarised, light settings) on 4 vCPUs (AMD EPYC), summing to 28 s.", "r²SCAN relaxation (4 atoms, 486 k-points, 6 steps): 7 s on 4 vCPUs (AMD EPYC).", "r²SCAN relaxation (4 atoms, 2,800 k-points, 5 steps): 10 s on 16 vCPUs (AMD EPYC).", "r²SCAN single point with band energies (4 atoms, 576 k-points, bands at 269 k-points): 33 s on 4 vCPUs (Intel Xeon).", "r²SCAN single point with density of states (4 atoms, 2,000 k-points): 17 s on 4 vCPUs (AMD EPYC).", "r²SCAN+SOC single point with density of states (4 atoms, 2,000 k-points): 14 s on 16 vCPUs (AMD EPYC).", "Together these used 13 vCPU-minutes."]}}